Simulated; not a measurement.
{"formula": "Ba2In2SnBi4", "space_group": "C2/m", "property": "orbital make-up of the electronic states", "method": {"name": "r²SCAN+rVV10, with Löwdin's projections of the states", "program": "our DFT code", "known_error": "In our tests on 61 crystals, our DFT code and VASP agreed within 0.05 eV on a centre and 1 point on a share nine times in ten, but another choice of orbitals often changes a share by 10 to 60% of itself, and typically moves a centre by 0.1 eV, or by 0.3 for an early metal's d and 0.7 for a metal's p."}, "notes": ["Our DFT code projects the states on free atoms' orbitals, made orthogonal by Löwdin's method, and our own script averages over energy, so counts and shares are approximate.", "A shell's centre is the mean energy of the middle 80% of its filled states, over all its element's atoms, and its marks are the means around their 10% and 90% points. Its count includes its share of the bonds, so a formally empty shell has one too.", "Energies are from the Fermi level, and states are counted down to −17 eV. A shell may have gaps between its marks, so its centre is a mean and needn't be a level. Weight in a distant band can pull a mark far out, and the centre too.", "Densities of states are of both spins, and are converged to about 5%, except beside narrow peaks and in dips. Those at the Fermi level are averaged over about 0.1 eV, so beside a steep edge they take in its tail.", "The rest of the states lies in shells that aren't named, such as most elements' outer s, or in no orbital, as between the atoms. Most metals' empty p shells aren't projected on, so their neighbours' counts and shares take in part of that weight.", "The empty d shell of Ba is projected on for the shares, and not for the counts.", "The d shell of Ba is wide enough to take in part of the neighbours' states, so its weight at the Fermi level can be too high.", "These states are calculated without spin–orbit coupling, which would split Ba 5p, Bi 6p, In 5p and Sn 5p."], "structure": {"cell": {"a": 17.202, "b": 5.479, "c": 6.983, "beta": 110.77}, "sites": [["Ba", "4i", 0.1312, 0, 0.6218], ["In", "4i", 0.3364, 0, 0.9843], ["Sn", "2a", 0, 0, 0], ["Bi", "4i", 0.2063, 0, 0.2108], ["Bi", "4i", 0.4893, 0, 0.7228]], "relaxed_in": "r²SCAN+rVV10", "starting_structure": "a calculated one from the Alexandria database"}, "values": {"filled_shells": {"Ba 5p": {"electrons_per_atom": 6.0, "centre_eV": -14.41, "lower_mark_eV": -14.6, "upper_mark_eV": -14.1}, "In 5s": {"electrons_per_atom": 1.4, "centre_eV": -5.31, "lower_mark_eV": -8.6, "upper_mark_eV": -1.5}, "In 5p": {"electrons_per_atom": 1.9, "centre_eV": null, "lower_mark_eV": null, "upper_mark_eV": -1.0}, "Sn 5s": {"electrons_per_atom": 1.8, "centre_eV": -6.5, "lower_mark_eV": -8.6, "upper_mark_eV": -1.3}, "Sn 5p": {"electrons_per_atom": 2.3, "centre_eV": -2.97, "lower_mark_eV": null, "upper_mark_eV": -0.7}, "Bi 6s": {"electrons_per_atom": 1.8, "centre_eV": -10.94, "lower_mark_eV": -12.0, "upper_mark_eV": -7.0}, "Bi 6p": {"electrons_per_atom": 3.7, "centre_eV": -2.5, "lower_mark_eV": -5.7, "upper_mark_eV": -1.0}}, "states_at_the_fermi_level_per_eV_per_atom": 0.41, "mean_states_per_eV_per_atom_in_ranges_from_the_fermi_level": {"−1.5 to 0 eV": 0.45, "−0.3 to 0 eV": 0.34, "0 to 0.3 eV": 0.37, "0 to 1.5 eV": 0.47}, "shares_at_the_fermi_level_percent": {"Bi 6p": 36, "Ba 5d": 19, "Sn 5p": 14, "In 5p": 10, "In 5s": 7, "Sn 5s": 5, "Bi 6s": 4, "the rest": 5}, "states_at_the_fermi_level_per_eV_per_atom_of_its_element": {"Ba 5d": 0.34, "In 5s": 0.13, "In 5p": 0.18, "Sn 5s": 0.19, "Sn 5p": 0.52, "Bi 6s": 0.034, "Bi 6p": 0.33}}, "ground_state": {"method": "r²SCAN+rVV10", "program": "our DFT code", "energy_above_hull_meV_per_atom": 43, "magnetic_order": "none"}, "notes_on_the_results": {"notes": ["Part of In 5p lies far down, among the s bands, which pull its lower mark down to −11.5 eV, and can pull its centre too, which comes out at −3.92 eV, so neither is given as a value.", "Part of Sn 5p lies far down, among the s bands, which pull its lower mark down to −8.5 eV, so that isn't given as a value.", "Within 1.5 eV of the Fermi level the density of states, per eV and atom and averaged over about 0.1 eV, is highest (0.87) at −1.40 eV. Within 1.5 eV of the Fermi level it is lowest (0.25) at −0.55 eV."]}, "run_times": {"this_property": ["Our DFT code, r²SCAN+rVV10 single point with density of states, 2 runs (9 atoms, 294 k-points, 1,690-point k-mesh for the density of states): 65 to 71 s each on 16 vCPUs (AMD EPYC).", "Of these, the runs added for the analysis of the shells (methods run: r²SCAN+rVV10) used 17 vCPU-minutes.", "Of these, the runs added for the analysis of the Fermi level (methods run: r²SCAN+rVV10) used 19 vCPU-minutes.", "A calculation may also rest on runs that weren't added for it."]}}